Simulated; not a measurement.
{"material": "amorphous Si₇₀Y₃₀ oxide", "family": "silicate glasses and oxynitrides", "design": {"base": "Si", "second": "Y", "second_percent": 30, "third": null, "third_percent": 0, "fourth": null, "fourth_percent": 0, "nitrogen": 0}, "nominal_atomic_percent": {"O": 64.91, "Si": 24.56, "Y": 10.53}, "method": "One cell of this glass, which learned potentials quenched from the melt and DFT then relaxed. One cell's values scatter about the glass's. Springs kept the hot anions from pairing. So fast a quench leaves more disorder than a real glass has, and the composition may really crystallise or unmix. VASP then calculated the cells in r²SCAN+rVV10 at one k-point, without spin. A cell counts as relaxed if no force is over 0.15 eV/Å. A learned potential proposes how the ions follow a strain or a field, and directions in which it slides are pinned. That can leave one cell's modulus a fifth too high. The moduli are Voigt's averages, an upper bound. Neighbours are counted within 1.32 times the cation's usual distance to its three nearest anions, and their means are over the cations. The mean bond length averages each kind of bond's median. The formation energy is from the elements' crystals and molecules, whose runs had their own cutoff and k-meshes, with no correction. The electrons' responses are plain r²SCAN's. The spectrum is of independent electrons on a finer mesh, with the empty bands raised by HSE06's shift. Tauc's line is fitted where α is 30,000 to 200,000 per cm, and no gap is given where it ends well below the cells' lowest transitions. The index is at 633 nm, from ε∞ in a finite field, with that spectrum's dispersion.", "check_against_measurements": {"summary": "Against measurements on dense films and bulk glasses of oxides and oxynitrides, this method's mean error, and its root-mean-square error in a change, were: density 1% low and 5% (45 cases); Young's modulus 18% low and 21% (29 cases); index 1% high and 3% (34 cases); dielectric constant κ 3% low and 37% (76 cases); Tauc gap 13% low and 23% (31 cases, and 1 with no value). Over amorphous materials of all sorts, they were 1% high and 2% for 50 bond lengths, and 1% high and 13% for 53 coordination numbers. No formation energy or thermal conductivity was compared.", "properties": {"density": {"bar": "met", "least_change_taken_as_resolved": "12%"}, "Young's modulus": {"bar": "missed, with an error in a change of 21% (23% among films), against a bar of 11% and 64% for predicting no change", "least_change_taken_as_resolved": "26%"}, "refractive index": {"bar": "missed, with an error in a change of 4.1% among films, against a bar of 3.5% and 19% for predicting no change", "least_change_taken_as_resolved": "7%"}, "dielectric constant κ": {"bar": "missed, with an error in a change of 37% (45% among films), against a bar of 15% and 90% for predicting no change", "least_change_taken_as_resolved": "45%"}, "Tauc gap": {"bar": "missed, with an error in a change of 23%, against a bar of 9% and 39% for predicting no change", "least_change_taken_as_resolved": "26%"}, "mean bond length": {"bar": "missed, with an error in a change of 2.7% among films, against a bar of 2% and 22% for predicting no change", "least_change_taken_as_resolved": "4%"}, "mean coordination number": {"bar": "missed, with an error in a change of 13% (15% among films), against a bar of 10% and 69% for predicting no change", "least_change_taken_as_resolved": "17%"}}}, "atoms_in_the_cell": {"O": 63, "Si": 24, "Y": 10}, "density_g_per_cm3": 3.305, "youngs_modulus_gpa": 76.578, "mean_coordination": 4.735, "mean_bond_length_angstrom": 1.906, "formation_energy_ev_per_atom": -3.224, "static_dielectric_constant": 7.96, "refractive_index": 1.654, "tauc_gap_ev": 6.841, "bulk_modulus_gpa": 55.892, "shear_modulus_gpa": 30.11, "electronic_dielectric_constant": 2.693, "hse06_gap_between_levels_at_gamma_ev": 6.316, "failures": [], "structure_from_the_learned_potential": {"cubic_cell_side_angstrom": 10.91, "positions_angstrom": {"O": [[6.35, 1.726, 7.382], [6.681, 3.243, 5.23], [5.44, 7.213, 8.997], [5.962, 0.865, 10.042], [1.097, 9.383, 10.52], [8.181, 10.092, 7.367], [2.201, 6.016, 6.065], [0.104, 2.675, 7.275], [7.7, 5.565, 5.318], [5.908, 8.864, 5.591], [6.161, 5.196, 3.109], [1.529, 6.452, 10.713], [2.498, 2.8, 8.806], [8.011, 5.727, 1.329], [4.93, 3.217, 9.245], [3.651, 4.576, 2.837], [9.715, 3.973, 2.397], [4.253, 6.967, 3.77], [2.938, 10.743, 9.405], [0.67, 3.825, 4.338], [9.813, 9.465, 1.124], [5.179, 9.789, 8.011], [1.62, 0.111, 5.253], [5.333, 5.019, 0.738], [8.319, 0.72, 2.063], [10.012, 5.714, 6.678], [4.011, 9.25, 2.744], [10.853, 10.42, 7.21], [3.516, 8.339, 6.798], [3.076, 2.246, 5.936], [1.804, 7.382, 8.291], [6.186, 5.028, 7.392], [10.035, 7.434, 10.204], [0.689, 4.946, 8.701], [8.971, 7.803, 5.224], [3.264, 7.07, 1.377], [2.791, 0.014, 1.134], [8.087, 9.146, 2.908], [9.798, 4.255, 10.668], [0.885, 7.908, 2.039], [7.372, 9.917, 0.34], [0.839, 1.108, 10.646], [9.392, 1.262, 8.577], [4.075, 10.846, 6.078], [7.683, 3.161, 0.891], [5.025, 2.63, 1.828], [10.218, 10.0, 4.627], [9.533, 9.788, 9.491], [1.085, 8.476, 5.855], [8.694, 3.611, 8.158], [5.036, 9.354, 10.688], [4.892, 5.009, 5.301], [3.249, 5.341, 9.074], [7.77, 7.129, 8.125], [6.795, 0.778, 4.745], [3.564, 0.786, 3.611], [1.061, 5.354, 2.151], [5.427, 0.185, 1.766], [5.848, 7.396, 1.717], [7.234, 5.196, 9.683], [10.081, 5.99, 3.979], [8.703, 1.848, 6.078], [3.12, 3.772, 0.286]], "Si": [[4.367, 7.743, 2.353], [0.47, 10.002, 5.721], [4.27, 3.952, 1.44], [6.539, 6.114, 8.558], [10.909, 4.729, 3.234], [6.42, 5.861, 1.622], [10.427, 8.917, 10.588], [5.866, 10.632, 0.253], [8.38, 10.114, 1.644], [4.738, 9.398, 6.473], [4.661, 5.414, 3.782], [2.112, 7.474, 6.618], [1.761, 6.0, 9.206], [9.444, 2.442, 7.369], [3.878, 10.794, 2.309], [8.838, 4.288, 1.057], [9.188, 6.229, 5.43], [9.526, 10.6, 8.1], [1.658, 6.684, 1.407], [3.492, 3.808, 9.597], [6.417, 4.754, 5.823], [7.053, 1.819, 5.948], [3.048, 0.85, 5.159], [1.893, 10.843, 10.666]], "Y": [[10.113, 8.232, 3.273], [7.838, 9.675, 5.103], [1.571, 3.943, 6.238], [4.329, 1.22, 8.231], [7.044, 2.963, 9.596], [7.052, 8.98, 9.007], [9.429, 5.753, 8.87], [0.356, 2.833, 9.581], [6.836, 2.074, 2.752], [3.681, 8.558, 9.274]]}}, "structure_relaxed_by_dft": {"cubic_cell_side_angstrom": 10.891, "positions_angstrom": {"O": [[6.346, 1.713, 7.377], [6.654, 3.231, 5.224], [5.422, 7.204, 9.0], [5.974, 0.847, 10.022], [1.117, 9.35, 10.499], [8.17, 10.071, 7.348], [2.194, 6.014, 6.011], [0.106, 2.671, 7.252], [7.693, 5.54, 5.311], [5.901, 8.821, 5.594], [6.142, 5.188, 3.115], [1.57, 6.475, 10.675], [2.481, 2.791, 8.784], [8.003, 5.72, 1.336], [4.917, 3.204, 9.23], [3.635, 4.567, 2.836], [9.71, 3.964, 2.394], [4.24, 6.962, 3.778], [2.935, 10.727, 9.383], [0.698, 3.818, 4.332], [9.815, 9.462, 1.122], [5.164, 9.769, 8.008], [1.62, 0.132, 5.237], [5.316, 5.03, 0.745], [8.289, 0.71, 2.054], [10.008, 5.7, 6.67], [4.002, 9.253, 2.762], [10.85, 10.407, 7.203], [3.499, 8.323, 6.794], [3.1, 2.245, 5.956], [1.768, 7.371, 8.246], [6.174, 5.015, 7.392], [10.026, 7.402, 10.214], [0.686, 4.929, 8.691], [8.964, 7.787, 5.221], [3.274, 7.073, 1.378], [2.786, 0.03, 1.133], [8.088, 9.105, 2.899], [9.772, 4.238, 10.644], [0.897, 7.911, 2.031], [7.356, 9.862, 0.341], [0.816, 1.09, 10.623], [9.369, 1.262, 8.557], [4.071, 10.817, 6.064], [7.659, 3.154, 0.897], [4.994, 2.619, 1.798], [10.185, 10.011, 4.618], [9.533, 9.76, 9.471], [1.079, 8.475, 5.806], [8.666, 3.61, 8.124], [5.0, 9.336, 10.689], [4.87, 4.992, 5.308], [3.242, 5.335, 9.014], [7.754, 7.114, 8.117], [6.766, 0.761, 4.738], [3.566, 0.814, 3.607], [1.062, 5.355, 2.131], [5.427, 0.188, 1.768], [5.853, 7.403, 1.739], [7.217, 5.182, 9.683], [10.074, 5.976, 3.972], [8.687, 1.839, 6.054], [3.099, 3.795, 0.272]], "Si": [[4.367, 7.748, 2.365], [0.467, 10.007, 5.702], [4.25, 3.955, 1.43], [6.517, 6.102, 8.561], [0.016, 4.719, 3.227], [6.412, 5.862, 1.632], [10.422, 8.892, 10.577], [5.857, 10.601, 0.256], [8.371, 10.081, 1.636], [4.729, 9.369, 6.47], [4.64, 5.405, 3.79], [2.098, 7.468, 6.582], [1.754, 5.997, 9.17], [9.427, 2.442, 7.344], [3.873, 10.795, 2.308], [8.821, 4.276, 1.062], [9.179, 6.212, 5.419], [9.514, 10.579, 8.086], [1.669, 6.686, 1.396], [3.48, 3.806, 9.563], [6.401, 4.741, 5.821], [7.033, 1.807, 5.935], [3.055, 0.86, 5.155], [1.891, 10.823, 10.646]], "Y": [[10.122, 8.225, 3.283], [7.815, 9.647, 5.082], [1.59, 3.937, 6.243], [4.311, 1.212, 8.198], [7.033, 2.941, 9.578], [7.035, 8.97, 8.987], [9.409, 5.742, 8.856], [0.347, 2.819, 9.572], [6.806, 2.064, 2.74], [3.649, 8.531, 9.28]]}}, "run_times": ["melt and quench on the learned potential PET-MAD-S 1.6 (with VASP's single points, to correct its pressure), 6 runs (97 to 102 atoms): 4,743 to 5,230 s each on 4 vCPUs (Intel Xeon).", "r²SCAN+rVV10 relaxation in VASP, 6 runs (97 to 102 atoms): 243 to 2,126 s each on 16 vCPUs (AMD EPYC, Intel Xeon).", "r²SCAN response to a field in VASP, 4 runs (97 atoms): 1,124 to 2,224 s each on 16 vCPUs (AMD EPYC).", "r²SCAN+rVV10 force constants in VASP, 4 runs (97 atoms): 371 to 760 s each on 16 vCPUs (AMD EPYC, Intel Xeon).", "r²SCAN+rVV10 elastic constants in VASP, 5 runs (97 to 102 atoms): 718 to 1,351 s each on 16 vCPUs (AMD EPYC).", "HSE06 levels in VASP, 4 runs (97 atoms): 129 to 435 s each on 16 vCPUs (AMD EPYC, Intel Xeon).", "r²SCAN optical spectrum in VASP, 4 runs (97 atoms): 457 to 766 s each on 16 vCPUs (AMD EPYC, Intel Xeon).", "r²SCAN response to a field in VASP (again, by damped steps, as the Born charges had missed their sum rule) (97 atoms): 3,181 s on 16 vCPUs (AMD EPYC).", "r²SCAN+rVV10 elastic constants in VASP, with no result: 1,025 s on 16 vCPUs (Intel Xeon)."]}